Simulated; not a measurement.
{"formula": "Ni4Si", "space_group": "I4/m", "property": "magnetic ground state among collinear orders", "method": {"name": "r²SCAN", "program": "dft", "known_error": "On metals of V to Ni other than oxides and halides in our tests, it told rightly whether a magnet has a net moment or is an antiferromagnet in 82 of 96, made strong magnets' net moments 14% too large on average, and gave moments to 13 of 22 that have no magnetic order. Its competing phases and elements may have used any of our builds. Put on one zero, their energies agreed within 0.13 meV per atom in nine of ten, but about one magnetic run in fifty ended in another state."}, "structure": {"cell": {"a": 5.425, "c": 3.543}, "sites": [["Ni", "8h", 0.1994, 0.3971, 0], ["Si", "2a", 0, 0, 0]], "relaxed_in": "r²SCAN", "starting_structure": "a calculated one from the Alexandria database"}, "values": {"magnetic_order": "none", "kind_of_order_is_decided_in_this_method": true, "net_moment_μB_per_formula_unit": 0.0}, "ground_state": {"method": "r²SCAN", "program": "dft", "energy_above_hull_meV_per_atom": 57}, "notes_on_the_results": {"notes": ["The crystal's relaxation began in space group C2/m with 5 atoms in the primitive cell, and ended within 0.03 Å of the higher symmetry of space group I4/m.", "Weak moments appear on a coarse mesh of k-points, but not on the finest."]}}